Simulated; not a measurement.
{"formula": "Sr2YMn2AlO7", "space_group": "Ima2", "property": "electric field gradients and quadrupole couplings", "method": {"name": "r²SCAN+U (U = 1.7 eV on Mn)", "program": "dft", "known_error": "In our tests on 74 crystals, none a known magnet or with a U, 83 quadrupole couplings lay typically 10% from the measured ones, but small ones can be far off, and in four salts with nearly degenerate d orbitals Fe's Mössbauer splittings were mostly 1.6 to 3 times too large."}, "notes": ["The gradients are for atoms at rest. Vzz is the tensor's principal value of largest size. A coupling is the size of eQVzz/h, for the isotope's tabulated quadrupole moment Q (Stone, IAEA, INDC(NDS)-0833, 2021). A site's number counts its element's sites in the structure's order.", "The gradients are those of the magnetic state, whose order, uneven filling of the orbitals or slight distortion can give a site a gradient or an asymmetry that the structure's symmetry forbids. Where it makes a site's atoms differ, the largest is given. An NQR line leaves out the hyperfine field of that order, which would split it.", "The remaining notes are on the crystal's structure and ground state.", "In our tests on oxides of divalent Mn or Ni, the gap in r²SCAN with a U was mostly too narrow, by up to 1.8 eV.", "r²SCAN+U can choose the wrong magnetic order, or give one to a crystal that really has none."], "caution": "Some of these results are doubtful; see the notes after them.", "structure": {"cell": {"a": 21.863, "b": 5.818, "c": 5.625}, "sites": [["Sr", "8c", 0.1553, 0.0245, 0], ["Y", "4a", 0, 0, -0.0101], ["Mn", "8c", 0.0827, 0.502, 0.002], ["Al", "4b", 0.25, 0.5773, 0.9764], ["O", "4b", 0.25, 0.6821, 0.6758], ["O", "8c", 0.0634, 0.2081, 0.2146], ["O", "8c", 0.0729, 0.7006, 0.3021], ["O", "8c", 0.1805, 0.064, 0.5177]], "relaxed_in": "r²SCAN+U (U = 1.7 eV on Mn)", "starting_structure": "a calculated one from the Materials Project"}, "values": {"sites": {"Sr": {"Vzz_1e21_V_per_m2": -5.3, "asymmetry": 0.99, "isotope": "87Sr", "quadrupole_coupling_size_MHz": 39.1, "highest_NQR_line_MHz": 5.97}, "Y": {"Vzz_1e21_V_per_m2": -7.92, "asymmetry": 0.2}, "Mn": {"Vzz_1e21_V_per_m2": 9.69, "asymmetry": 0.22, "isotope": "55Mn", "quadrupole_coupling_size_MHz": 77.3, "highest_NQR_line_MHz": 23.0}, "Al": {"Vzz_1e21_V_per_m2": -2.67, "asymmetry": 0.03, "Vzz_axis": "along a", "isotope": "27Al", "quadrupole_coupling_size_MHz": 9.46, "highest_NQR_line_MHz": 2.84}, "O1": {"Vzz_1e21_V_per_m2": 3.41, "asymmetry": 0.69, "isotope": "17O", "quadrupole_coupling_size_MHz": 2.11, "highest_NQR_line_MHz": 0.588}, "O2": {"Vzz_1e21_V_per_m2": 2.42, "asymmetry": 0.74, "isotope": "17O", "quadrupole_coupling_size_MHz": 1.5, "highest_NQR_line_MHz": 0.414}, "O3": {"Vzz_1e21_V_per_m2": 2.25, "asymmetry": 0.67, "isotope": "17O", "quadrupole_coupling_size_MHz": 1.39, "highest_NQR_line_MHz": 0.389}, "O4": {"Vzz_1e21_V_per_m2": 2.76, "asymmetry": 0.47, "isotope": "17O", "quadrupole_coupling_size_MHz": 1.71, "highest_NQR_line_MHz": 0.492}}}, "ground_state": {"method": "r²SCAN+U", "program": "dft", "energy_above_hull_meV_per_atom": 49, "magnetic_order": "antiferromagnetic"}, "notes_on_the_results": {"notes": ["By Löwdin's projections, Al's p orbital along the axis of Vzz holds 0.45 electrons, and the two across it 0.42 each on average. These counts move charge from anions to cations, so they compare only between sites with like neighbours, and to about 0.03 electron. In our tests an imbalance of under 0.2 electron followed the gradient poorly.", "Where the asymmetry is near 1, Vzz's sign and axis say little."]}, "run_times": {"this_property": ["r²SCAN+U single point with electric field gradients (52 atoms, 60 k-points, spin-polarised): 3.7 min on 16 vCPUs (Intel Xeon).", "r²SCAN+U single point (52 atoms, 60 k-points, spin-polarised): 3.5 min on 16 vCPUs (AMD EPYC).", "Together these used 1.9 vCPU-hours."]}}